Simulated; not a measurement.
{"formula": "Ni12Pd2Si7", "space_group": "P-6", "property": "electric field gradients and quadrupole couplings", "method": {"name": "r²SCAN", "program": "our DFT code", "known_error": "In our tests on 74 crystals, 83 quadrupole couplings of various elements lay typically 10% from the measured ones, and within 25% four times in five, though small ones can be far off."}, "notes": ["The gradients are for atoms at rest. Vzz is the tensor's principal value of largest size. A coupling is the size of eQVzz/h, for the isotope's tabulated quadrupole moment Q (Stone, IAEA, INDC(NDS)-0833, 2021). A site's number counts its element's sites in the structure's order.", "The gradient at Ni1, Ni2, Ni3 and Ni4 is less sure than the known error says. In our repeats of gradients over 0.3 × 10²¹ V/m² that passed our other checks, our DFT code's and VASP's sizes differed by over a quarter at 17 of 48 sites of Ni and 12 of 44 of Ir, against 4% of all others."], "caution": "Some of these results are doubtful; see the notes after them.", "structure": {"cell": {"a": 9.829, "c": 2.826}, "sites": [["Ni", "3j", 0.1153, 0.4076, 0], ["Ni", "3j", 0.4073, 0.2401, 0], ["Ni", "3k", 0.049, 0.7879, 0.5], ["Ni", "3k", 0.5165, 0.0997, 0.5], ["Pd", "1a", 0, 0, 0], ["Pd", "1d", "1/3", "2/3", 0.5], ["Si", "1e", "2/3", "1/3", 0], ["Si", "3j", 0.0873, 0.6239, 0], ["Si", "3k", 0.2447, 0.0423, 0.5]], "relaxed_in": "r²SCAN", "starting_structure": "a calculated one from the Alexandria database"}, "values": {"sites": {"Ni1": {"Vzz_1e21_V_per_m2": 3.03, "asymmetry": 0.65, "Vzz_axis": "at right angles to c", "isotope": "61Ni", "quadrupole_coupling_size_MHz": 11.9, "highest_NQR_line_MHz": 6.33}, "Ni2": {"Vzz_1e21_V_per_m2": 2.89, "asymmetry": 0.62, "Vzz_axis": "at right angles to c", "isotope": "61Ni", "quadrupole_coupling_size_MHz": 11.3, "highest_NQR_line_MHz": 6.02}, "Ni3": {"Vzz_1e21_V_per_m2": 3.19, "asymmetry": 0.38, "Vzz_axis": "at right angles to c", "isotope": "61Ni", "quadrupole_coupling_size_MHz": 12.5, "highest_NQR_line_MHz": 6.39}, "Ni4": {"Vzz_1e21_V_per_m2": 2.15, "asymmetry": 0.02, "Vzz_axis": "at right angles to c", "isotope": "61Ni", "quadrupole_coupling_size_MHz": 8.42, "highest_NQR_line_MHz": 4.21}, "Pd1": {"Vzz_1e21_V_per_m2": -4.39, "asymmetry": 0.0, "isotope": "105Pd", "quadrupole_coupling_size_MHz": 70.0, "highest_NQR_line_MHz": 21.0}, "Pd2": {"Vzz_1e21_V_per_m2": -3.87, "asymmetry": 0.0, "isotope": "105Pd", "quadrupole_coupling_size_MHz": 61.7, "highest_NQR_line_MHz": 18.5}, "Si1": {"Vzz_1e21_V_per_m2": 5.29, "asymmetry": 0.0}, "Si2": {"Vzz_1e21_V_per_m2": 4.01, "asymmetry": 0.91}, "Si3": {"Vzz_1e21_V_per_m2": -3.98, "asymmetry": 0.74}}}, "ground_state": {"method": "r²SCAN", "program": "our DFT code", "energy_above_hull_meV_per_atom": 47, "magnetic_order": "none"}, "notes_on_the_results": {"notes": ["By Löwdin's projections, Ni1's d orbitals hold 8.93 electrons, and dxy + dx²−y² − (dxz + dyz)/2 − dz² is +0.03, with z along the axis of Vzz; Ni2's d orbitals hold 8.93 electrons, and dxy + dx²−y² − (dxz + dyz)/2 − dz² is +0.06, with z along the axis of Vzz; Ni3's d orbitals hold 8.93 electrons, and dxy + dx²−y² − (dxz + dyz)/2 − dz² is +0.02, with z along the axis of Vzz. These counts move charge from anions to cations, so they compare only between sites with like neighbours, and to about 0.03 electron. A positive imbalance makes Vzz more positive, but uneven p orbitals, which aren't counted, often outweigh it.", "The gradient at Pd1 and Pd2 is what is left of large parts that cancel. In our repeats of gradients over 0.3 × 10²¹ V/m² that passed our other checks, our DFT code's and VASP's sizes differed by over a quarter at 3 of 36 sites of Pd and 12 of 55 of Pt.", "At Pd1, Pd2, Si1, Si2 and Si3, a coarser mesh of k-points may change the gradient by up to a quarter, or by 0.04 × 10²¹ V/m² where it is small.", "Where the asymmetry is near 1, Vzz's sign and axis say little."]}, "run_times": {"this_property": ["Our DFT code, r²SCAN single point with electric field gradients, 2 runs (21 atoms): 39 s (425 k-points) and 64 s (1,078 k-points) on 16 vCPUs (Intel Xeon).", "Our DFT code, r²SCAN single point (21 atoms, 425 k-points): 22 s on 16 vCPUs (AMD EPYC).", "Together these used 33 vCPU-minutes."]}}